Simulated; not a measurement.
{"formula": "ScAlN2", "space_group": "Pmc2_1", "property": "barrier to an ion's migration", "of": {"ion": "Sc", "charge": 3, "mechanism": "vacancy", "path": "the easiest that leads in all three directions"}, "method": {"name": "r²SCAN in a supercell, on paths from nudged elastic bands in the learned potential PET-MAD", "program": "The DFT code, with UPET 0.3.1 and ASE 3.30 for the paths"}, "notes": ["The barrier is the least energy, above the lowest form of one isolated vacancy, at which the hops that were found join into one network in three directions. The energy to make the vacancy, its binding to other defects, and zero-point motion are left out.", "The supercell has 64 atoms and repeats every 9.9 Å, with the crystal's lattice held. The vacancy is made by removing Sc³⁺, against a uniform background charge, so no polaron goes with it. A real vacancy may take a lower charge than that.", "The potential's own values and the size corrections come from structures that the learned potential PET-MAD relaxed and DFT didn't. The potential was trained on r²SCAN, and has no notion of charge.", "Each energy has its own size correction, for the strain between the defect and its periodic copies, which the potential finds in a cell of 256 atoms. By a sum over point charges, the charge's interaction with its copies makes the barrier too high by about 2.6 eV divided by the static permittivity, which wasn't calculated.", "Within one search, any second potential only recalculates the energies, with no atom moved, and its figures aren't given here.", "Fixed settings of the search for hops, unless a run says otherwise: BFGS relaxes the defect's forms to 0.015 eV/Å or for 150 steps, whichever comes first. A band starts with 5 to 9 images between its ends, and has springs of 1 eV/Å² and the improved tangent. FIRE moves it to 0.3 eV/Å or for 25 steps, and then, with its top image climbing and looser limits for the others, to 0.04 eV/Å or for 80 steps. A band that passes a resting place is split there. A top image that hasn't settled is then moved on its own, by BFGS. A hop is given up if its ends relax to other places, if over 0.12 eV/Å is left on its top image, or if an atom jumps over 2.2 Å between images. In a larger cell BFGS relaxes each form and saddle to 0.01 eV/Å or for 110 steps, with a saddle kept from moving along its band. Any band still running 120 minutes into the search is stopped, and so is any relaxation at 180 minutes.", "Fixed settings of DFT's correction of a hop: it takes up to 10 quasi-Newton steps, which start from the potential's force constants and move no atom over 0.2 Å. They end once the next is predicted to change the energy by under 0.02 eV, or 0.06 after the last that is allowed, and that change is added. A saddle whose first forces reach 0.15 eV/Å (rms) is also tested by a step off it, if any step is left.", "The remaining notes are on the crystal's structure and ground state.", "The gap in r²SCAN is typically 20 to 30% too narrow, by our tests."], "caution": "Some of these results are doubtful; see the notes after them.", "values": {"barrier_in_all_three_directions_by_its_own_sites_alone_eV": 3.62, "hops_calculated_in_DFT": [{"between": "two Sc sites", "length_Å": 4.56, "direction": "in the bc plane", "saddle_above_the_lowest_form_eV": 3.62}], "neighbours_of_the_moving_ion": {"at_the_limiting_saddle": "3 N at 1.97 to 2.16 Å, 1 more N at 2.36 Å and 4 Al at 2.56 to 2.67 Å", "nearest_other_atom_there": "N at 3.10 Å", "nearest_N_there_had_they_not_moved": "1.71 to 2.28 Å", "nearest_N_when_it_is_on_its_lattice_site": "4 at 2.05 to 2.16 Å"}, "size_correction_in_the_barrier_eV": -0.13, "by_the_learned_potential_alone": {"barrier_in_all_three_directions_by_its_own_sites_alone_eV": null, "energies_along_the_limiting_hop_without_size_correction_eV": [0.0, 0.52, 1.37, 1.56, 1.83, 2.58, 3.45, 3.9, 2.7, 0.63, 0.01], "limiting_hop_bows_by_Å": 0.2}}, "structure": {"cell": {"a": 3.323, "b": 5.904, "c": 4.952}, "sites": [["Sc", "2a", 0, 0.1755, 0], ["Al", "2b", 0.5, 0.3403, 0.4814], ["N", "2a", 0, 0.1831, 0.5643], ["N", "2b", 0.5, 0.3594, 0.1015]], "relaxed_in": "r²SCAN", "starting_structure": "an ordered model of a disordered alloy, made by putting other elements into a structure from the Materials Project or the Crystallography Open Database and relaxing it with the learned potential PET-OMat"}, "ground_state": {"method": "r²SCAN", "program": "dft", "energy_above_hull_meV_per_atom": 197, "magnetic_order": "none"}, "notes_on_the_results": {"notes": ["Only hops between Sc's own sites were tried, and the limiting one is 4.56 Å long, while Al, which has the same charge, lies 3.06 Å from them. A path by way of its sites may be lower, so this needn't be Sc's real barrier. In three zinc-blende alloys, an ion's barrier by such long hops was 1.7 to 2.3 times that by short ones, at a composition where it had most of the sites.", "The path also needs 2 other kinds of hop, with lower saddles, which this calculation left to the potential.", "On the potential's vacancy and saddle, r²SCAN found forces of 0.34 eV/Å (rms). Relaxing them in r²SCAN moved atoms by up to 0.08 Å. That took 2 steps for the vacancy and 1 step for the saddle.", "The easiest path, which crosses the crystal along c, takes 1.82 eV, by a calculation that rests partly on structures which only the potential PET-OMat relaxed.", "The potential's own barrier has no value, since the search failed to reach the saddle of a hop that may decide the barrier. Taken as they stand, its energies give 3.77 eV. The potential's own barrier is rough, as any over 3 eV is, since a potential learns few cells that are so squeezed.", "The search follows a limited number of forms and hops, and can miss a lower path. Of 8 candidate hops, 4 were followed to a saddle.", "The remaining notes are on the crystal's structure and ground state.", "Another structure of this formula, one from the Materials Project in space group Pna2_1, lies 20 meV per atom below the crystal."]}, "run_times": {"this_property": ["The learned potential PET-MAD, relaxations and nudged elastic bands for a vacancy's hops (63 atoms, at least 4 paths, minima and saddles relaxed again with 255 atoms): 7.4 min on 16 vCPUs (Intel Xeon).", "The learned potential PET-MAD, finite-difference Hessian to precondition DFT's steps, 2 runs (63 atoms): 36 to 37 s each on 4 vCPUs (Intel Xeon).", "r²SCAN single point, 6 runs (63 atoms, 1 k-point, charged cell): 11 to 14 s each on 4 vCPUs (AMD EPYC), summing to 73 s.", "Together these used 2.1 vCPU-hours."]}}